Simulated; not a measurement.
{"formula": "Ba8PdAu2In", "space_group": "P2/m", "property": "electric field gradients and quadrupole couplings", "method": {"name": "r²SCAN", "program": "our DFT code", "known_error": "These runs use's own PAW data, which differ from the ground state's."}, "notes": ["The gradients are for atoms at rest. Vzz is the tensor's principal value of largest size. A coupling is the size of eQVzz/h, for the isotope's tabulated quadrupole moment Q (Stone, IAEA, INDC(NDS)-0833, 2021). A site's number counts its element's sites in the structure's order.", "Spin–orbit coupling is left out, which can move the gradients at and beside Au and In. In our tests it moved some heavy elements' by next to nothing, and Bi's in Bi₂Se₃ by over half.", "At Ba1, Ba2, Ba3, Pd and In, a coarser mesh of k-points may change the gradient by up to a quarter, or by 0.04 × 10²¹ V/m² where it is small."], "caution": "Some of these results are doubtful; see the notes after them.", "values": {"sites": {"Ba1": {"Vzz_1e21_V_per_m2": -6.96, "asymmetry": 0.69, "isotope": "137Ba", "quadrupole_coupling_size_MHz": 39.7, "highest_NQR_line_MHz": 21.4}, "Ba2": {"Vzz_1e21_V_per_m2": 9.06, "asymmetry": 0.68, "isotope": "137Ba", "quadrupole_coupling_size_MHz": 51.7, "highest_NQR_line_MHz": 27.8}, "Ba3": {"Vzz_1e21_V_per_m2": 6.73, "asymmetry": 0.54, "isotope": "137Ba", "quadrupole_coupling_size_MHz": 38.4, "highest_NQR_line_MHz": 20.1}, "Pd": {"Vzz_1e21_V_per_m2": -3.94, "asymmetry": 0.22, "isotope": "105Pd", "quadrupole_coupling_size_MHz": 62.8, "highest_NQR_line_MHz": 18.7}, "Au": {"Vzz_1e21_V_per_m2": -2.91, "asymmetry": 0.91, "Vzz_axis": "at 84° to its shortest bond (to Ba)", "isotope": "197Au", "quadrupole_coupling_size_MHz": 38.4, "highest_NQR_line_MHz": 21.7}, "In": {"Vzz_1e21_V_per_m2": 8.9, "asymmetry": 0.94, "isotope": "115In", "quadrupole_coupling_size_MHz": 166, "highest_NQR_line_MHz": 25.6}}}, "structure": {"cell": {"a": 7.728, "b": 9.943, "c": 7.894, "beta": 91.19}, "sites": [["Ba", "2m", 0.2741, 0, 0.6865], ["Ba", "2n", 0.2842, 0.5, 0.6675], ["Ba", "4o", 0.219, 0.2275, 0.1807], ["Pd", "1a", 0, 0, 0], ["Au", "2l", 0.5, 0.2453, 0.5], ["In", "1b", 0, 0.5, 0]], "relaxed_in": "r²SCAN", "starting_structure": "a calculated one from the Alexandria database"}, "ground_state": {"method": "r²SCAN", "program": "our DFT code", "energy_above_hull_meV_per_atom": 65, "magnetic_order": "none", "kind_of_order_is_decided_in_this_method": false}, "notes_on_the_results": {"notes": ["By Löwdin's projections in our DFT code, Au's d orbitals hold 9.71 electrons, and dxy + dx²−y² − (dxz + dyz)/2 − dz² is −0.01, with z along the axis of Vzz. These counts move charge from anions to cations, so they compare only between sites with like neighbours, and to about 0.03 electron. A positive imbalance makes Vzz more positive, but uneven p orbitals, which aren't counted, often outweigh it.", "The gradient at Pd is what is left of large parts that cancel. In our repeats of gradients over 0.3 × 10²¹ V/m² that passed our other checks, our DFT code's and VASP's sizes differed by over a quarter at 3 of 36 sites of Pd.", "The gradient at Au is less sure than the known error says. Those of linear gold(I) were 11 to 38% too small, and those of square-planar gold(III) up to 1.9 mm/s off, most of all where the measured one is near zero.", "Where the asymmetry is near 1, Vzz's sign and axis say little."]}, "run_times": {"this_property": ["Our DFT code, r²SCAN single point with electric field gradients (12 atoms, 336 k-points): 3.5 min on 4 vCPUs (Intel Xeon).", "Our DFT code, r²SCAN single point with electric field gradients on a coarser k-mesh as a check (12 atoms, 150 k-points): 2.4 min on 4 vCPUs (Intel Xeon).", "Our DFT code, r²SCAN single point (12 atoms, 150 k-points): 18 s on 16 vCPUs (AMD EPYC).", "Together these used 28 vCPU-minutes."]}}